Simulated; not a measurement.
{"subject": "A step of wet etching: the Si–P bond of SiH₂(OH)–PH₂, attacked in water by water, helped by NH₃, with 3 further water molecules", "context": "The cluster is a free molecule that stands for one site of phosphorus-doped silicon, with no lattice to hold it. The etchant is met in ammonia and the SC-1 clean. Clusters and etchants are crossed systematically, so this needn't be a workable etch, and one step's rate isn't a film's etch rate.", "cluster_smiles": "O[SiH2:1][PH2:2]", "etchant_smiles": "[OH2:3].N", "numbered_atoms": "1 is the centre, 2 leaves it, and 3 or an atom like it attacks. Protons on N, O, S and halogens are free to move, so the names are of the starting forms.", "total_charge": 0, "method": {"search": "A learned potential (OrbMol-v2), with a correction for the solvent that we fitted to DFT, searched at random for the complexes, intermediates and saddles, with protons passing directly or by way of the other molecules. It kept only paths on which the named etchant breaks the named bond, though a water may bind the centre too, and which leave the cluster's other bonds whole. So an attack by another of the molecules, on another bond or on a capping group may be faster. Most of that search ran on a quicker network that we taught to copy the potential, which then refined the lowest. All structures are closed shells, so no path by way of radicals, or of the solid's own electrons and holes, was searched.", "structures_and_vibrations": "B3LYP-D4 in PySCF, in a C-PCM continuum of water with SMD's radii (but at least 2 Å for metals), then converged the lowest candidates, followed each saddle downhill to both its ends by relaxations in short steps, and gave the vibrations, by differences of its forces. Its basis is def2-SVP on H to F, and def2-TZVP on heavier atoms without the main groups' f functions, with diffuse functions on N, chalcogens and halogens. Every structure, vibration and energy here is from DFT or beyond. ", "energies": "Final energies are single points by PySCF, in the def2-TZVPD basis with density fitting, in SMD's continuum of water at 25 °C, with SMD18's radii for Br and I and at least 2 Å for each metal. Elements past Kr have def2's scalar-relativistic core potentials, and there is no other relativity, no spin–orbit coupling and no counterpoise correction. The second continuum is C-PCM, with 1.2 times the van der Waals radii (1.32 Å for H, and at least 2.4 Å for metals) and no surface tensions. The values in a vacuum are on the same structures. There most ions with two or more negative charges don't bind their last electrons, which only the basis holds in. CCSD(T) is a composite estimate of its basis limit in a vacuum, with ωB97M-V's solvation energy added: Hartree–Fock in quadruple zeta, MP2's correlation extrapolated from triple and quadruple zeta (both by PySCF), and Psi4's DLPNO-CCSD(T) less its local MP2 in triple zeta, with its normal cut-offs, but for a tight one on pairs and looser ones on triples. The bases are jun-cc-pV(n+d)Z for H, B to F and Al to Cl, cc-pwCVnZ for the d block, and aug-cc-pwCVnZ less its highest diffuse shell for the heavier p block, with core potentials from Cu on. The d block's outer cores and the heavier p block's d shells are correlated, and other cores are frozen. On 14 small reactions of ours, the local approximation was 0.014 eV (0.6% of their mean size) from canonical CCSD(T) on average, and at most 0.04 eV (3%), and bound every complex a little too weakly.", "charges_and_bond_orders": "Charges, Wiberg's bond orders (both in intrinsic atomic orbitals) and frontier levels are ωB97M-V's in SMD. Atoms are numbered by their lines in that point's own structure, and angles are in degrees.", "free_energies": "A free energy adds to each method's energy the zero-point and thermal terms of a rigid rotor and harmonic oscillator, with Grimme's free-rotor entropy for soft modes, at 1 mol/L. Each state is the lowest arrangement that was found for it, with no symmetry number or entropy of conformers, so values are for one bond. Changes of conformer and of hydrogen bonds, the moves of protons away from an intermediate's centre or within the reactants' and products' complexes, and a metal's uptake of water are all taken to be fast.", "barriers_and_rates": "The barrier is the largest rise in free energy along the path, from the separate reactants, their complex, or any intermediate that is reached before that rise's top. B3LYP-D4, with estimated thermal terms, judges which minima off the path are so reached. But where such a minimum seemed deep enough to raise the barrier, and its way in lay within about 30 kJ/mol of that top, ωB97M-V at 25 °C settles it for all methods. Every method's barrier is along the path that is lowest by ωB97M-V, which needn't be its own lowest. Rates are Eyring's, with no tunnelling or recrossing. The continuum is that of pure water at 25 °C at every temperature, which is a rough stand-in for a hot or concentrated bath, and its own entropy is counted in the energy. Bringing molecules together costs a gas's entropy here, so a barrier from the separate reactants probably grows too fast with temperature, by roughly 15 kJ/mol in 100 K, and these rates give no reliable activation energy."}, "known_errors": "These calculations missed their check against measurements, in every method. On 31 measured rates of molecules in water, ωB97M-V's barriers are 13 kJ/mol (17%) off on average, which is over a hundredfold in rate. It orders 49 of 53 clearly different pairs of molecules' rates rightly, but its differences are about as far off as the measured ones are large. Against 19 etch rates of Si, Ge and their compounds, each taken as one site's barrier, it's 27 kJ/mol (30%) off, and orders only 16 of 21 clear pairs rightly, so it doesn't predict selectivities. Its 22 activation energies are 30 kJ/mol (51%) too low on average. No molecule tested an oxidation, fluoride's attack on Si, or any bond of Si or Ge but Si–O, and nothing tested HfO₂, ZrO₂, a low-k film or any III–V compound but AlN. Water's own path also runs in such a bath, so a barrier above water's doesn't mean that this etchant slows the step. In our own tests, three new searches in place of the one, with an earlier and less thorough way of following them up, moved 102 barriers by 4 kJ/mol (6%) on average, 13 of them by over 10, and by at most 26. Converging and vibrating the structures again in a triple-zeta basis on every atom moved 21 smaller cases' barriers by 1.2 kJ/mol (1.4%) on average, and by at most 4. The forces leave out the grid's response. Adding it, on a finer grid, moved 34 structures' free energies by 0.3 kJ/mol on average (0.4% of a typical barrier), and by at most 3.", "separate_reactants": {"about": "The zero of every level is the cluster alone at 1 mol/L, and the etchant together with its waters at 1 mol/L, each in the continuum.", "cluster": {"centre": "Si2", "centre's_charge": 1.01, "centre's_neighbours": [{"atoms": "Si2–P3", "group": "PH₂, which leaves", "length_ang": 2.26, "bond_order": 0.98, "charge": -0.17}, {"atoms": "Si2–O1", "group": "OH", "length_ang": 1.663, "bond_order": 0.74, "charge": -0.91, "hydrogen_bonds_accepted": 0, "angle_from_the_leaving_atom": 115}, {"atoms": "Si2–H5", "group": "H", "length_ang": 1.486, "bond_order": 0.89, "charge": -0.18, "angle_from_the_leaving_atom": 107}, {"atoms": "Si2–H6", "group": "H", "length_ang": 1.48, "bond_order": 0.92, "charge": -0.16, "angle_from_the_leaving_atom": 109}], "highest_filled_eV": -9.436, "lowest_empty_eV": 1.012}, "etchant_with_its_waters": {"molecules": "NH₃ + 4 H₂O", "highest_filled_eV": -10.638, "imaginary_modes_counted_as_real_per_cm": ["34i"]}}, "mechanism": "associative: the centre takes a new group, and the bond breaks afterwards", "lowest_path_found": [{"point": "the reactants' complex", "molecules": "SiH₄PO⁻ + NH₄⁺ + 4 H₂O", "free_energy_at_25_C_kJ_per_mol": {"ωB97M-V": 20.2, "PBE0-D3(BJ)": 9.3, "r²SCAN-D4": 5.9, "LC-ωPBE-D3(BJ)": 16.3, "CCSD(T)": 22.2, "ωB97M-V in C-PCM": 21.0}, "energy_without_thermal_terms_by_ωB97M-V_kJ_per_mol": -41.6, "centre": "Si2", "centre's_charge": 1.0, "centre's_neighbours": [{"atoms": "Si2–P3", "group": "PH₂, which leaves", "length_ang": 2.282, "bond_order": 0.93, "charge": -0.21}, {"atoms": "Si2–O1", "group": "O", "length_ang": 1.611, "bond_order": 0.9, "charge": -1.03, "hydrogen_bonds_accepted": 3, "angle_from_the_leaving_atom": 115}, {"atoms": "Si2–H10", "group": "H", "length_ang": 1.495, "bond_order": 0.88, "charge": -0.2, "angle_from_the_leaving_atom": 105}, {"atoms": "Si2–H11", "group": "H", "length_ang": 1.495, "bond_order": 0.88, "charge": -0.2, "angle_from_the_leaving_atom": 105}]}, {"point": "saddle 1", "what": "Between the two ends of its descents, Si2–O6 forms and H20 moves from O6 to N5.", "unstable_mode_per_cm": "652i", "that_mode_mostly_changes": ["N5–H20", "O6–H20"], "free_energy_at_25_C_kJ_per_mol": {"ωB97M-V": 52.0, "PBE0-D3(BJ)": 44.0, "r²SCAN-D4": 43.3, "LC-ωPBE-D3(BJ)": 46.3, "CCSD(T)": 59.9, "ωB97M-V in C-PCM": 51.5}, "energy_without_thermal_terms_by_ωB97M-V_kJ_per_mol": -4.9, "centre": "Si2", "centre's_charge": 1.01, "centre's_neighbours": [{"atoms": "Si2–P3", "group": "PH₂, which leaves", "length_ang": 2.287, "bond_order": 0.9, "charge": -0.2}, {"atoms": "Si2–O1", "group": "OH", "length_ang": 1.77, "bond_order": 0.55, "charge": -0.91, "hydrogen_bonds_accepted": 1, "angle_from_the_leaving_atom": 96}, {"atoms": "Si2–O6", "group": "OH₂", "length_ang": 1.998, "bond_order": 0.36, "charge": -0.79, "hydrogen_bonds_accepted": 0, "angle_from_the_leaving_atom": 88}, {"atoms": "Si2–H10", "group": "H", "length_ang": 1.481, "bond_order": 0.89, "charge": -0.2, "angle_from_the_leaving_atom": 117}, {"atoms": "Si2–H11", "group": "H", "length_ang": 1.485, "bond_order": 0.88, "charge": -0.2, "angle_from_the_leaving_atom": 119}], "other_changing_bonds": [{"atoms": "N5–H20", "length_ang": 1.353, "bond_order": 0.39}, {"atoms": "O6–H20", "length_ang": 1.163, "bond_order": 0.48}]}, {"point": "intermediate 1", "what": "an adduct", "molecules": "SiH₆PO₂⁻ + NH₄⁺ + 3 H₂O", "free_energy_at_25_C_kJ_per_mol": {"ωB97M-V": 39.1, "PBE0-D3(BJ)": 34.3, "r²SCAN-D4": 30.7, "LC-ωPBE-D3(BJ)": 40.3, "CCSD(T)": 42.5, "ωB97M-V in C-PCM": 36.6}, "energy_without_thermal_terms_by_ωB97M-V_kJ_per_mol": -28.7, "centre": "Si2", "centre's_charge": 1.12, "centre's_neighbours": [{"atoms": "Si2–P3", "group": "PH₂, which leaves", "length_ang": 2.46, "bond_order": 0.7, "charge": -0.38}, {"atoms": "Si2–O1", "group": "OH", "length_ang": 1.706, "bond_order": 0.66, "charge": -0.88, "hydrogen_bonds_accepted": 1, "angle_from_the_leaving_atom": 93}, {"atoms": "Si2–O4", "group": "OH", "length_ang": 1.813, "bond_order": 0.47, "charge": -0.87, "hydrogen_bonds_accepted": 2, "angle_from_the_leaving_atom": 179}, {"atoms": "Si2–H10", "group": "H", "length_ang": 1.494, "bond_order": 0.84, "charge": -0.23, "angle_from_the_leaving_atom": 87}, {"atoms": "Si2–H11", "group": "H", "length_ang": 1.495, "bond_order": 0.85, "charge": -0.23, "angle_from_the_leaving_atom": 87}]}, {"point": "saddle 2", "what": "Between the two ends of its descents, Si2–P3 breaks.", "unstable_mode_per_cm": "105i", "that_mode_mostly_changes": ["Si2–P3"], "free_energy_at_25_C_kJ_per_mol": {"ωB97M-V": 41.9, "PBE0-D3(BJ)": 41.7, "r²SCAN-D4": 38.6, "LC-ωPBE-D3(BJ)": 49.6, "CCSD(T)": 46.5, "ωB97M-V in C-PCM": 39.6}, "energy_without_thermal_terms_by_ωB97M-V_kJ_per_mol": -20.5, "centre": "Si2", "centre's_charge": 1.27, "centre's_neighbours": [{"atoms": "Si2–P3", "group": "PH₂, which leaves", "length_ang": 2.994, "bond_order": 0.31, "charge": -0.66}, {"atoms": "Si2–O1", "group": "OH", "length_ang": 1.684, "bond_order": 0.68, "charge": -0.89, "hydrogen_bonds_accepted": 1, "angle_from_the_leaving_atom": 82}, {"atoms": "Si2–O8", "group": "OH", "length_ang": 1.693, "bond_order": 0.66, "charge": -0.92, "hydrogen_bonds_accepted": 1, "angle_from_the_leaving_atom": 177}, {"atoms": "Si2–H10", "group": "H", "length_ang": 1.474, "bond_order": 0.87, "charge": -0.2, "angle_from_the_leaving_atom": 78}, {"atoms": "Si2–H11", "group": "H", "length_ang": 1.477, "bond_order": 0.86, "charge": -0.21, "angle_from_the_leaving_atom": 78}]}, {"point": "intermediate 2", "what": "an intermediate with the bond broken and a new group on the centre", "molecules": "SiH₄O₂ + H₂P⁻ + NH₄⁺ + 3 H₂O", "free_energy_at_25_C_kJ_per_mol": {"ωB97M-V": 13.3, "PBE0-D3(BJ)": 9.2, "r²SCAN-D4": 3.9, "LC-ωPBE-D3(BJ)": 19.3, "CCSD(T)": 17.4, "ωB97M-V in C-PCM": 10.3}, "energy_without_thermal_terms_by_ωB97M-V_kJ_per_mol": -46.3, "centre": "Si2", "centre's_charge": 1.36, "centre's_neighbours": [{"atoms": "Si2–P3", "group": "PH₂, which leaves", "length_ang": 4.104, "bond_order": 0, "charge": -0.64}, {"atoms": "Si2–O1", "group": "OH", "length_ang": 1.649, "bond_order": 0.76, "charge": -0.92, "hydrogen_bonds_accepted": 1, "angle_from_the_leaving_atom": 44}, {"atoms": "Si2–O6", "group": "OH", "length_ang": 1.65, "bond_order": 0.76, "charge": -0.93, "hydrogen_bonds_accepted": 1, "angle_from_the_leaving_atom": 89}, {"atoms": "Si2–H10", "group": "H", "length_ang": 1.476, "bond_order": 0.9, "charge": -0.19, "angle_from_the_leaving_atom": 151}, {"atoms": "Si2–H11", "group": "H", "length_ang": 1.483, "bond_order": 0.87, "charge": -0.21, "angle_from_the_leaving_atom": 85}]}, {"point": "saddle 3", "what": "Between the two ends of its descents, H9 moves from O1 to P3.", "unstable_mode_per_cm": "1207i", "that_mode_mostly_changes": ["O1–H9", "P3–H9"], "free_energy_at_25_C_kJ_per_mol": {"ωB97M-V": 22.9, "PBE0-D3(BJ)": 14.1, "r²SCAN-D4": 3.1, "LC-ωPBE-D3(BJ)": 25.6, "CCSD(T)": 27.9, "ωB97M-V in C-PCM": 21.4}, "energy_without_thermal_terms_by_ωB97M-V_kJ_per_mol": -28.0, "centre": "Si2", "centre's_charge": 1.35, "centre's_neighbours": [{"atoms": "Si2–P3", "group": "PH₂, which leaves", "length_ang": 4.009, "bond_order": 0, "charge": -0.42}, {"atoms": "Si2–O1", "group": "OH", "length_ang": 1.623, "bond_order": 0.85, "charge": -0.99, "hydrogen_bonds_accepted": 1, "angle_from_the_leaving_atom": 41}, {"atoms": "Si2–O6", "group": "OH", "length_ang": 1.664, "bond_order": 0.72, "charge": -0.93, "hydrogen_bonds_accepted": 1, "angle_from_the_leaving_atom": 92}, {"atoms": "Si2–H10", "group": "H", "length_ang": 1.484, "bond_order": 0.88, "charge": -0.21, "angle_from_the_leaving_atom": 150}, {"atoms": "Si2–H11", "group": "H", "length_ang": 1.489, "bond_order": 0.86, "charge": -0.23, "angle_from_the_leaving_atom": 87}], "other_changing_bonds": [{"atoms": "O1–H9", "length_ang": 1.232, "bond_order": 0.4}, {"atoms": "P3–H9", "length_ang": 1.744, "bond_order": 0.52}]}, {"point": "the products' complex", "molecules": "SiH₃O₂⁻ + H₃P + NH₄⁺ + 3 H₂O", "free_energy_at_25_C_kJ_per_mol": {"ωB97M-V": -56.0, "PBE0-D3(BJ)": -50.4, "r²SCAN-D4": -61.3, "LC-ωPBE-D3(BJ)": -54.9, "CCSD(T)": -51.3, "ωB97M-V in C-PCM": -50.6}, "energy_without_thermal_terms_by_ωB97M-V_kJ_per_mol": -104.4, "centre": "Si2", "centre's_charge": 1.35, "centre's_neighbours": [{"atoms": "Si2–P3", "group": "PH₃, which leaves", "length_ang": 4.068, "bond_order": 0, "charge": 0.05}, {"atoms": "Si2–O1", "group": "O", "length_ang": 1.604, "bond_order": 0.91, "charge": -1.04, "hydrogen_bonds_accepted": 3}, {"atoms": "Si2–O4", "group": "OH", "length_ang": 1.672, "bond_order": 0.72, "charge": -0.93, "hydrogen_bonds_accepted": 0}, {"atoms": "Si2–H10", "group": "H", "length_ang": 1.489, "bond_order": 0.86, "charge": -0.23}, {"atoms": "Si2–H11", "group": "H", "length_ang": 1.494, "bond_order": 0.84, "charge": -0.25}]}], "barrier": {"at_25_C_kJ_per_mol": {"ωB97M-V": 52.0, "PBE0-D3(BJ)": 44.0, "r²SCAN-D4": 43.3, "LC-ωPBE-D3(BJ)": 49.6, "CCSD(T)": 59.9, "ωB97M-V in C-PCM": 51.5}, "range_over_the_methods_kJ_per_mol": 16.6, "that_range_as_percent_of_ωB97M-V's_barrier": 32, "by_ωB97M-V_it_runs": "from the separate reactants to saddle 1", "its_parts_by_ωB97M-V_kJ_per_mol": {"energy_in_a_vacuum": -30.5, "the_continuum": 25.7, "zero_point_energy": 3.3, "thermal_enthalpy": -2.5, "minus_T_times_entropy": 56.1}, "the_same_rise_by_the_structures'_B3LYP-D4_kJ_per_mol": 54.8}, "rates": [{"celsius": 25, "barrier_by_ωB97M-V_kJ_per_mol": 52.0, "log10_of_the_rate_per_second_with_1_mol_per_L_of_etchant": {"ωB97M-V": 3.7, "PBE0-D3(BJ)": 5.1, "r²SCAN-D4": 5.2, "LC-ωPBE-D3(BJ)": 4.1, "CCSD(T)": 2.3, "ωB97M-V in C-PCM": 3.8}, "log10_of_the_dilute_rate_constant_from_the_separate_reactants_by_ωB97M-V_L_per_mol_s": 3.7}, {"celsius": 80, "barrier_by_ωB97M-V_kJ_per_mol": 62.6, "log10_of_the_rate_per_second_with_1_mol_per_L_of_etchant": {"ωB97M-V": 3.6, "PBE0-D3(BJ)": 4.8, "r²SCAN-D4": 4.9, "LC-ωPBE-D3(BJ)": 4.0, "CCSD(T)": 2.4, "ωB97M-V in C-PCM": 3.7}}], "net_reaction": {"about": "That bond's reaction with the neutral reagent, between separate molecules in the continuum with no explicit water, each at 1 mol/L but for water, which is pure. Against eight measured equilibria, ωB97M-V's net reactions are 28 kJ/mol (109%) too favourable for the four in which HF replaces a borate's OH, and 6 (47%) off on average for the rest.", "smiles": "O + O[SiH2]P >> O[SiH2]O + P", "free_energy_at_25_C_kJ_per_mol": {"ωB97M-V": -88.4, "PBE0-D3(BJ)": -72.6, "r²SCAN-D4": -83.2, "LC-ωPBE-D3(BJ)": -79.0, "CCSD(T)": -85.4, "ωB97M-V in C-PCM": -93.8}, "energy_without_thermal_terms_by_ωB97M-V_kJ_per_mol": -73.3}, "other_saddles_or_held_points": {"about": "These are the structures' own B3LYP-D4 energies, with no thermal terms, above the reactants' complex. None is on the paths above.", "list": [{"between": ["the reactants' complex", "an adduct"], "is_a_saddle": false, "energy_kJ_per_mol": 48.8, "changing_bonds_ang": ["Si–O 3.37"]}, {"between": ["intermediate 1", "an adduct"], "is_a_saddle": true, "energy_kJ_per_mol": 53.5, "changing_bonds_ang": ["N–H 1.27", "O–H 1.23"]}]}, "starts_in_the_search": 10051, "series": ["SiH₂(OH) bound to a dopant, in which what changes is the group that leaves", "SiH₂(OH)–PH₂ with each etchant"], "structures_ang": {"the separate cluster": ["O -0.618 0.122 1.534", "Si -0.725 0.323 -0.113", "P 1.170 -0.097 -1.269", "H -0.340 -0.743 1.875", "H -1.784 -0.552 -0.681", "H -1.094 1.745 -0.291", "H 2.025 0.583 -0.359", "H 1.367 -1.383 -0.695"], "the reactants' complex": ["O 0.015 1.140 -0.105", "Si -0.517 2.635 0.170", "P -2.440 2.771 1.391", "O -0.032 -2.593 -1.283", "N -1.247 -1.035 0.785", "O 0.163 -0.071 -2.451", "O 2.190 0.114 0.969", "O 2.273 -2.517 0.255", "H -0.935 -1.763 0.105", "H -0.820 3.376 -1.092", "H 0.470 3.462 0.930", "H -3.151 1.802 0.629", "H -2.026 1.851 2.394", "H 0.032 -1.755 -1.800", "H 0.825 -2.640 -0.797", "H -2.268 -0.950 0.766", "H -0.788 -0.111 0.490", "H -0.951 -1.295 1.731", "H 0.081 0.450 -1.596", "H -0.607 0.185 -2.980", "H 2.951 0.625 0.657", "H 1.386 0.552 0.552", "H 3.103 -2.680 -0.217", "H 2.297 -1.554 0.498"], "saddle 1": ["O 1.823 0.967 1.619", "Si 0.442 -0.137 1.716", "P -1.127 1.407 1.099", "O 2.598 1.714 -0.835", "N -1.859 -2.127 -0.601", "O -1.000 -1.520 1.684", "O -1.357 0.432 -2.192", "O 1.352 0.014 -2.571", "H 1.803 1.713 2.236", "H 1.015 -0.989 0.649", "H 0.591 -0.483 3.153", "H -0.625 2.530 1.806", "H -2.149 1.085 2.028", "H 2.339 1.453 0.093", "H 3.563 1.624 -0.863", "H -1.337 -2.917 -0.988", "H -1.739 -1.325 -1.238", "H -2.849 -2.385 -0.603", "H -1.748 -1.363 2.281", "H -1.424 -1.805 0.639", "H -0.391 0.300 -2.349", "H -1.394 0.912 -1.342", "H 1.636 0.271 -3.461", "H 1.836 0.629 -1.961"], "intermediate 1": ["O 0.379 1.228 -0.579", "Si 0.953 0.202 -1.815", "P 2.102 2.031 -2.992", "O 0.092 -1.145 -0.961", "N 0.113 0.490 2.107", "O 1.152 -2.054 1.359", "O -2.496 -0.654 -0.363", "O -2.672 -0.051 2.282", "H 2.110 -2.141 1.250", "H 2.284 -0.466 -1.692", "H 0.188 -0.030 -3.078", "H 1.080 3.024 -3.059", "H 2.802 2.672 -1.927", "H 0.667 2.144 -0.702", "H 0.080 -1.940 -1.515", "H 0.208 0.879 1.140", "H 0.601 -0.428 2.108", "H -0.899 0.338 2.314", "H 0.814 -1.759 0.470", "H 0.531 1.124 2.794", "H -2.995 -1.426 -0.667", "H -1.545 -0.851 -0.589", "H -2.869 -0.855 2.785", "H -2.678 -0.332 1.330"], "saddle 2": ["O 0.800 -0.657 -0.988", "Si 0.895 -1.711 0.321", "P 2.678 -3.221 -1.551", "O -2.648 -0.374 0.671", "N 0.556 1.806 1.968", "O -0.813 3.149 -0.089", "O -1.407 0.847 -1.454", "O -0.053 -0.853 1.431", "H 1.314 -1.025 -1.731", "H 2.169 -1.743 1.062", "H 0.174 -2.990 0.161", "H 3.647 -2.304 -2.066", "H 1.996 -3.339 -2.802", "H -2.373 0.048 -0.176", "H -3.147 -1.163 0.412", "H 1.563 1.982 1.889", "H 0.244 2.080 2.905", "H 0.042 2.367 1.244", "H -1.084 2.376 -0.642", "H -1.643 3.562 0.194", "H -0.586 0.294 -1.393", "H -1.673 0.839 -2.386", "H -1.012 -0.754 1.208", "H 0.362 0.783 1.811"], "intermediate 2": ["O -0.832 -1.021 1.838", "Si 0.044 0.189 2.538", "P 0.645 -2.458 -0.540", "O 2.484 1.231 -0.134", "N -1.166 1.438 -0.940", "O 0.392 1.419 1.495", "O -2.962 -0.475 0.134", "O 1.061 0.204 -2.253", "H -0.341 -1.597 1.148", "H -0.815 0.755 3.597", "H 1.315 -0.356 3.074", "H 1.781 -3.236 -0.173", "H -0.104 -3.569 -1.027", "H 2.886 2.088 -0.344", "H -3.122 -1.284 -0.376", "H -1.911 0.738 -0.726", "H -0.689 1.665 -0.047", "H -1.575 2.281 -1.353", "H -0.458 1.026 -1.582", "H 1.219 1.363 0.932", "H -2.280 -0.727 0.800", "H 0.994 -0.739 -1.914", "H 1.369 0.141 -3.171", "H 2.065 0.923 -0.975"], "saddle 3": ["O -0.771 -1.039 1.714", "Si 0.027 0.147 2.483", "P 0.586 -2.445 -0.525", "O 2.498 1.243 -0.136", "N -1.176 1.451 -0.912", "O 0.380 1.447 1.507", "O -2.890 -0.541 0.130", "O 1.055 0.243 -2.274", "H -0.179 -1.669 0.836", "H -0.821 0.697 3.569", "H 1.316 -0.355 3.035", "H 1.590 -3.233 0.105", "H -0.301 -3.531 -0.761", "H 2.921 2.089 -0.346", "H -3.029 -1.343 -0.397", "H -1.906 0.732 -0.707", "H -0.692 1.666 -0.018", "H -1.603 2.296 -1.304", "H -0.471 1.065 -1.570", "H 1.206 1.397 0.950", "H -2.159 -0.773 0.767", "H 0.987 -0.699 -1.974", "H 1.357 0.210 -3.195", "H 2.073 0.947 -0.976"], "the products' complex": ["O 0.650 0.500 -1.212", "Si 0.618 -0.683 -2.295", "P -1.323 -2.370 0.856", "O -0.875 -1.425 -2.418", "N 1.658 0.287 1.233", "O 1.402 3.008 -1.676", "O -1.618 1.262 -0.053", "O -0.786 1.014 2.535", "H 1.308 0.338 0.214", "H 0.866 -0.213 -3.686", "H 1.623 -1.736 -1.958", "H -1.571 -3.655 1.403", "H -0.108 -2.158 1.554", "H -2.292 0.603 -0.281", "H -1.204 -1.808 -1.581", "H -2.136 -1.666 1.780", "H 2.427 0.947 1.382", "H 0.858 0.528 1.857", "H 1.985 -0.660 1.449", "H 1.105 2.065 -1.528", "H -1.206 0.230 2.920", "H -0.791 0.959 -0.533", "H -1.185 1.096 1.630", "H 0.595 3.536 -1.592"]}, "run_times": ["search by a learned potential (OrbMol-v2) plus a model of solvation (24 atoms): 705 s on 32 vCPUs (AMD EPYC).", "convergence of saddles, with the descents to their ends, by B3LYP-D4 in C-PCM water, in PySCF, 5 runs (24 atoms): 170 to 666 s each on 8 vCPUs (AMD EPYC, Intel Xeon).", "relaxation of the lowest candidates by B3LYP-D4 in C-PCM water, in PySCF, 4 runs (24 atoms): 345 to 454 s each on 8 vCPUs (AMD EPYC, Intel Xeon).", "vibrations by B3LYP-D4 in C-PCM water, in PySCF, 7 runs (24 atoms): 430 to 776 s each on 16 vCPUs (AMD EPYC, Intel Xeon).", "def2-TZVPD single points in PySCF, in four functionals in SMD water, and in ωB97M-V also in C-PCM and a vacuum, 14 runs (3 to 24 atoms): 18 to 701 s each on 4 vCPUs (AMD EPYC, Intel Xeon).", "search by a learned potential (OrbMol-v2) plus a model of solvation, 4 runs (3 to 8 atoms): 10 to 135 s each on 4 vCPUs (AMD EPYC).", "relaxation of the lowest candidates by B3LYP-D4 in C-PCM water, in PySCF, 5 runs (3 to 16 atoms): 14 to 155 s each on 4 vCPUs (AMD EPYC, Intel Xeon).", "vibrations by B3LYP-D4 in C-PCM water, in PySCF, 5 runs (3 to 16 atoms): 7 to 267 s each on 4 vCPUs (AMD EPYC, Intel Xeon).", "search by a learned potential (OrbMol-v2) plus a model of solvation (16 atoms): 433 s on 16 vCPUs (AMD EPYC)."]}